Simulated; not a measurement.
{"formula": "CsKFe2Cl8", "space_group": "C2/m", "property": "relaxed structure and formation energy", "method": {"name": "r²SCAN+U+rVV10 (U = 2.5 eV on Fe)", "program": "dft", "known_error": "On oxides and halides with a U in our tests, it missed measured formation enthalpies by 0.03 eV per atom and volumes by 2% on average. Its competing phases and elements may have used any of our builds. Put on one zero, their energies agreed within 0.13 meV per atom in nine of ten, but about one magnetic run in fifty ended in another state."}, "notes": ["A learned potential took the relaxation's first steps, and DFT finished it. No distortion of lower symmetry was looked for, except any that an order of spins or orbitals brings, so the crystal may be unstable against one.", "The hull is built from a list of measured and predicted phases of these elements, in the same method. Most of those were relaxed by a learned potential and then loosely by DFT, which in a few left the potential's cell as it was.", "The energies of the metals with a U, and of O₂, F₂ and Cl₂, each have a shift that is fitted to measured formation enthalpies.", "A label such as Cl1 counts that element's sites, in the structure's order.", "The formation energy is relative to bcc Cs, bcc K, Fe's fitted energy and Cl₂'s fitted energy.", "Our list of phases has no other structure of this formula, so none was compared.", "Its gap is called direct or indirect in the zone of the magnetic cell, which is twice as large as the crystal's primitive cell and folds its bands.", "In our tests on five chlorides and bromides, the gap in r²SCAN with a U was up to 1.5 eV too narrow.", "r²SCAN+U+rVV10 can choose the wrong magnetic order, or give one to a crystal that really has none."], "caution": "Some of these results are doubtful; see the notes after them.", "values": {"formation_energy_eV_per_atom": -1.486, "energy_above_hull_meV_per_atom": 36, "band_gap_eV": 2.77, "gap_is_direct": false, "least_direct_gap_eV": 2.81, "density_g_per_cm3": 2.47, "volume_Å3_per_atom": 31.79, "magnetic_order": "antiferromagnetic", "kind_of_order_is_decided_in_this_method": true, "net_moment_μB_per_formula_unit": 0.0, "dimensions_of_bonding": 3, "is_polar": false, "nearest_neighbours_Å": {"Fe–Cl": 2.2, "K–Cl": 3.16, "Cs–Cl": 3.46}, "neighbours": {"Cs": "10 Cl (4 at 3.46, 2 at 3.58 and 4 at 4.01 Å)", "K": "6 Cl (4 at 3.16 and 2 at 3.19 Å)", "Fe": "4 Cl (1 at 2.20 and 3 at 2.21 Å) [FeCl₄ tetrahedron, angles 107 to 118°]", "Cl1": "1 Fe at 2.20 Å and 1 K at 3.19 Å", "Cl2": "1 Fe at 2.21 Å and 3 Cs (1 at 3.58 and 2 at 4.01 Å)", "Cl3": "1 Fe at 2.21 Å, 1 K at 3.16 Å and 1 Cs at 3.46 Å"}, "lowest_mixture_of_other_formulas": [{"formula": "KFeCl4", "space_group": "P2_1/c", "share_of_atoms": 0.5, "formation_energy_eV_per_atom": -1.492, "structure_is_from": "the Materials Project"}, {"formula": "Cs3Fe2Cl9", "space_group": "P6_3/mmc", "share_of_atoms": 0.389, "formation_energy_eV_per_atom": -1.696, "structure_is_from": "the Materials Project"}, {"formula": "FeCl3", "space_group": "R-3", "share_of_atoms": 0.111, "formation_energy_eV_per_atom": -1.054, "structure_is_from": "the Materials Project"}], "energy_above_that_mixture_meV_per_atom": 36}, "structure": {"cell": {"a": 9.971, "b": 7.176, "c": 10.692, "beta": 94.24}, "sites": [["Cs", "2a", 0, 0, 0], ["K", "2c", 0, 0, 0.5], ["Fe", "4i", 0.4437, 0, 0.7351], ["Cl", "4i", 0.3192, 0, 0.556], ["Cl", "4i", 0.3395, 0, 0.9107], ["Cl", "8j", 0.0752, 0.2515, 0.7375]], "relaxed_in": "r²SCAN+U+rVV10 (U = 2.5 eV on Fe)", "before_relaxation": {"source": "a calculated one from the Alexandria database", "space_group": "C2/m", "cell": {"a": 11.011, "b": 7.461, "c": 11.108, "beta": 94.1}, "sites": [["Cs", "2a", 0, 0, 0], ["K", "2c", 0, 0, 0.5], ["Fe", "4i", 0.4104, 0, 0.7344], ["Cl", "4i", 0.2907, 0, 0.5673], ["Cl", "4i", 0.317, 0, 0.9038], ["Cl", "8j", 0.0278, 0.2578, 0.7337]]}}, "notes_on_the_results": {"notes": ["The crystal's relaxation moved far from the starting structure.", "Occupations of the d shells' natural orbitals, out of 1 for each spin, with U = 2.5 eV on Fe: Fe, majority 1.00 × 5 and minority 0.25, 0.24, 0.23, 0.12 × 2."]}, "run_times": {"relaxation_and_ground_state": ["The learned potential PET-OMat, first guess at the structure, which DFT may not use (12 atoms): 10 s on 4 vCPUs (AMD EPYC).", "r²SCAN+U+rVV10 single point, 7 runs (12 atoms): from 15 s (30 k-points, light settings) to 31 s (30 k-points, spin-polarised, light settings) on 4 vCPUs (Intel Xeon), summing to 2.6 min.", "r²SCAN+U+rVV10 single point, 20 runs (spin-polarised): from 5 s (24 atoms, 18 k-points, light settings) to 36 s (24 atoms, 64 k-points) on 16 vCPUs, summing to 4.6 min.", "r²SCAN+U+rVV10 relaxation, 2 runs (12 atoms, spin-polarised): 9 s (18 k-points, 7 steps) and 10 s (30 k-points, 2 steps) on 16 vCPUs.", "r²SCAN+U+rVV10 single point with band energies, 2 runs (24 atoms, 64 k-points, spin-polarised): 54 s (bands at 29 k-points) and 84 s (bands at 62 k-points) on 16 vCPUs (Intel Xeon).", "Together these used 2.1 vCPU-hours."]}}